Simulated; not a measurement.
{"step": "CH3C(C)C(C)CH2* + O* → CH3C(C)C(C)CH* + OH*", "face": "Ru(10-11)", "about": "Part of a network of reactions for the thermal atomic layer deposition of Ru on itself. The slab was cut from the crystal at rev-vdW-DF2's lattice (a = 2.711, c = 4.276 Å), and is 6.5 Å thick, with its lowest 50% of atoms held. In rev-vdW-DF2 its surface energy is 10% above that of the lowest face that was tried, (0001). In rev-vdW-DF2's tests of this slab with Cl, CO and an adatom, a finer k-mesh than the energies' moved an energy of adsorption by up to 0.02 eV (1.0%), a wider cell (where the site was the same) by 0.008 eV (0.4%), and more held layers by 0.09 eV (4.8%), where the percentages are of those energies' mean size.", "method": "Plane-wave PAW DFT in our DFT code. rev-vdW-DF2 made the structures and vibrations, from starts that learned potentials proposed, and r²SCAN+rVV10, optB88-vdW and RPBE are single points on those structures. optB88-vdW is close kin to rev-vdW-DF2, so their agreement shows little, and RPBE has no dispersion, so it binds large fragments too weakly. A star marks what is adsorbed. Each fragment is alone in its cell on a clean face, where a film that grows is crowded and rough. Energies are electronic, with no zero-point energy unless they say so. The slab is Ru56, with its lowest 28 atoms held, in a cell of 0.93 nm² by 25 Å, with a dipole correction. Its k-mesh is 2×2 shifted for structures and 3×3 for energies, which are extrapolated from a Gaussian smearing of 0.2 eV. Each energy had a search for lower electronic states. rev-vdW-DF2's also tested for a magnet, and the other methods have spin only where it found one. Wavenumbers are with the slab held still, so by the reduced mass the stretch of a bond to one of its atoms is too low, by up to about half where that atom is much the lighter. Reactants and products are each at their lowest found, and apart, from runs that aren't among those timed here. Atoms count as bonded within 1.22 times the sum of their covalent radii plus 0.1 Å, and hollows of different stacking aren't told apart.", "search": "The learned potential PET-MAD began 18 scans and 40 guesses with the bonds half made, and refined the lowest, which it also tried at 24 other places. Another learned potential climbed from 32 copies of the lowest tops. DFT tried 3 of the lowest paths, and a lower one may exist. Moves between sites and conformers are taken to be faster than the step. One calculator jumped between all these structures, which is the likely cause of any warning on its trajectory's energy.", "known_errors": ["Against 15 barriers of small molecules on Ru, Rh, Ir and NiAl, derived from measurements (three are those of functionals that match molecular beams, one of them RPBE), the mean absolute error was 0.41 eV (46% of the mean size) in rev-vdW-DF2, 0.50 (55%) in r²SCAN+rVV10, 0.35 (39%) in optB88-vdW and 0.16 (18%) in RPBE. On average rev-vdW-DF2 put the 7 from the gas 0.56 eV (77%) too low, the 5 splittings on the surface 0.29 eV (31%) too low and the 3 recombinations 0.28 eV (22%) too high. In rev-vdW-DF2, 29 differences between them of over 0.2 eV (0.87 on average) were 58% off, and 86% had the right sign. So rev-vdW-DF2 missed our pass mark (0.2 eV and 25%, with differences under 50% off and 85% right in sign). RPBE met it. Trends between faces are barely tested. No measured case had a halogen, a precursor or a large ligand, or was on Mo or a silicide.", "A random 162 steps were searched again on PET-MAD alone, about three times as hard and from another seed. In rev-vdW-DF2 its top was over 0.1 eV lower (about 14% of a typical barrier) in 24, and that much higher in 11. Only 10 of the lower ones were converged saddles that lead to the products, and those were at most 0.5 eV lower.", "As a test of the program alone, VASP made r²SCAN+rVV10 single points on the same structures for 1099 steps of smaller fragments without spin. Its barriers differed from our DFT code's by a mean 0.004 eV (0.6% of their mean size), and by at most 0.03."], "outcome": "The top is a saddle that was converged on DFT's forces, with a negative curvature along its mode. DFT relaxations from its two sides gave the structures before and after it. Those could stop at 0.05 eV/Å, so either may be a shelf and no true minimum.", "top_above_the_reactants_eV": {"rev-vdW-DF2": 1.81, "r²SCAN+rVV10": 1.84, "optB88-vdW": 1.9, "RPBE": 1.92, "range": "0.11 eV, 6% of their mean size (0.09 eV without RPBE)"}, "reaction_energy_eV": {"rev-vdW-DF2": 0.6, "r²SCAN+rVV10": 0.54, "optB88-vdW": 0.69, "RPBE": 0.72, "range": "0.18 eV, 28% of their mean size (0.15 eV without RPBE)", "signs": "agree"}, "rates": {"about": "By transition-state theory, at kT/h over the highest in free energy of the top and the two sides, with no tunnelling, diffusion or count of equivalent paths. Where two fragments meet, a constant is per site, and is to be multiplied by both coverages. The adsorbate's atoms vibrate harmonically on a rigid slab, with imaginary modes and those under 50 cm⁻¹ raised to that, which understates the entropy of what is loosely bound.", "°C": [200, 300, 400], "forward": {"rev-vdW-DF2_zero_point_change_to_the_top_eV": -0.16, "rev-vdW-DF2_prefactor_over_the_top_at_300_°C_per_s": "9.2e+12", "log10_rate_constant_per_s": {"rev-vdW-DF2": [-4.6, -1.5, 0.7], "r²SCAN+rVV10": [-5.0, -1.8, 0.4], "optB88-vdW": [-5.6, -2.3, 0.0], "RPBE": [-5.8, -2.5, -0.1], "range": [1.2, 1.0, 0.8], "range_without_RPBE": [1.0, 0.8, 0.7]}}, "backward": {"rev-vdW-DF2_zero_point_change_to_the_top_eV": -0.11, "rev-vdW-DF2_prefactor_over_the_top_at_300_°C_per_s": "4.9e+12", "log10_rate_constant_per_s": {"rev-vdW-DF2": [1.0, 3.1, 4.5], "r²SCAN+rVV10": [0.0, 2.3, 3.8], "optB88-vdW": [0.9, 3.0, 4.4], "RPBE": [1.1, 3.1, 4.5], "range": [1.1, 0.8, 0.7], "range_without_RPBE": [1.0, 0.8, 0.7]}}}, "in_rev-vdW-DF2": {"apart": {"CH3C(C)C(C)CH2*": "C to 4 Ru (×2); C to 1 Ru (×3)", "O*": "O to 3 Ru", "CH3C(C)C(C)CH*": "C to 4 Ru (×2); C to 1 Ru (×2); C to 2 Ru", "OH*": "O to 3 Ru"}, "along_the_path": {"before": {"eV_against_the_top_on_the_structures_mesh": -1.53, "parting_C3–H5_Å": 1.1, "forming_H5–O12_Å": 2.75, "bonded": "C to 4 Ru (×2); C to 1 Ru (×3); O to 4 Ru"}, "top": {"eV_against_the_top_on_the_structures_mesh": 0.0, "parting_C3–H5_Å": 1.46, "forming_H5–O12_Å": 1.26, "bonded": "C to 4 Ru (×2); C to 1 Ru (×2); C to 2 Ru; H to 1 Ru; O to 2 Ru"}, "after": {"eV_against_the_top_on_the_structures_mesh": -0.8, "parting_C3–H5_Å": 2.9, "forming_H5–O12_Å": 0.98, "bonded": "C to 4 Ru (×2); C to 1 Ru (×2); C to 2 Ru; O to 2 Ru"}}, "at_the_top": {"bonds_to_the_slab_Å": {"C1–Ru(s)": [2.02, 2.09, 2.2, 2.32], "C2–Ru(s)": [2.18], "C3–Ru(s)": [2.19, 2.32], "H5–Ru(s)": [1.99], "C6–Ru(s)": [2.27], "C7–Ru(s)": [2.09, 2.1, 2.19, 2.32], "O12–Ru(s)": [1.99, 2.1]}, "own_bonds_Å": {"C1–C2": 1.44, "C2–C3": 1.5, "C2–C6": 1.47, "C6–C7": 1.45, "C6–C8": 1.5}, "bader_charge_e": -1.96, "bader_charges_e": {"C1": -0.54, "C2": -0.05, "C3": -0.42, "C6": -0.05, "C7": -0.55, "C8": 0.03, "O12": -0.91}, "work_function_eV": {"clean": 5.2, "with_it": 4.67}, "d_band_centre_of_the_bonded_atoms_when_clean_eV": -1.38, "largest_move_of_a_slab_atom_Å": 0.12, "wavenumbers_cm-1": "1598i 133 152 172 211 268 291 315 332 353 378 423 466 486 518 563 588 626 644 752 943 990 1033 1051 1128 1197 1203 1277 1349 1383 1414 1423 2926 2995 3009 3037", "structure_Å": "C1 0.00 0.00 0.88; C2 1.03 0.58 1.70; C3 2.26 -0.28 1.74; H4 2.36 -1.06 2.51; H5 3.32 0.72 1.91; C6 0.95 2.04 1.90; C7 0.06 2.70 0.97; C8 1.70 2.75 2.99; H9 1.96 3.78 2.71; H10 2.62 2.22 3.28; H11 1.04 2.79 3.87; O12 4.19 1.50 1.45; Ru(s) 1.39 1.47 -0.26; Ru(s) 1.44 -1.29 -0.18; Ru(s) -1.28 1.41 0.02; Ru(s) -1.26 -1.34 0.05; Ru(s) 3.65 0.00 0.08; Ru(s) 1.40 4.14 -0.27; Ru(s) -1.23 4.12 0.09; Ru(s) 3.66 2.83 0.07"}}, "run_times": ["a search for a fragment's poses with the learned potential PET-MAD (67 atoms): 486 s on 16 vCPUs (AMD EPYC).", "a search for a step's saddles with the learned potential PET-MAD (68 atoms): 1,267 s on 16 vCPUs (Intel Xeon).", "rev-vdW-DF2 search for a saddle and its ends in our DFT code, with the learned potential PET-MAD choosing the steps, 2 runs (68 atoms): 693 to 998 s each on 16 vCPUs (AMD EPYC, Intel Xeon).", "rev-vdW-DF2 relaxation of a slab in our DFT code (56 atoms): 27 s on 16 vCPUs (AMD EPYC).", "rev-vdW-DF2 single point on a slab in our DFT code, with a search for lower electronic states, 3 runs (56 to 68 atoms): 19 to 386 s each on 16 vCPUs (AMD EPYC).", "r²SCAN+rVV10 single point on a slab in our DFT code, with a search for lower electronic states, 2 runs (56 to 68 atoms): 107 to 297 s each on 16 vCPUs (AMD EPYC, Intel Xeon).", "optB88-vdW single point on a slab in our DFT code, with a search for lower electronic states, 2 runs (56 to 68 atoms): 68 to 85 s each on 16 vCPUs (Intel Xeon).", "RPBE single point on a slab in our DFT code, with a search for lower electronic states, 2 runs (56 to 68 atoms): 29 to 52 s each on 16 vCPUs (AMD EPYC).", "searches for saddles and their ends with a learned potential, and not DFT (68 atoms): 31 s on one shared H100.", "rev-vdW-DF2 force constants of an adsorbate by finite differences in our DFT code, 2 runs (68 atoms): 1,364 to 1,408 s each on 16 vCPUs (Intel Xeon)."]}